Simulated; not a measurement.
{"formula": "YWO4Br", "space_group": "P-1", "property": "band gap", "method": {"name": "HSE06, without phonons or spin–orbit coupling, but for the values that name the coupling", "program": "dft", "known_error": "In our tests on 25 oxides of early transition metals to which it gave 2 to 4 eV, HSE06 missed the measured gap, mostly an edge of absorption, by 0.4 eV on average, and was usually too wide."}, "notes": ["The change that spin–orbit coupling makes to the gap is from HSE06 made self-consistent with it.", "Coordinates of k are in the reciprocal axes of the conventional cell."], "structure": {"cell": {"a": 6.967, "b": 7.25, "c": 10.884, "alpha": 102.76, "beta": 108.29, "gamma": 94.81}, "sites": [["Y", "2i", 0.1239, 0.337, 0.2342], ["Y", "2i", 0.1676, 0.1025, 0.7313], ["W", "2i", 0.224, 0.8166, 0.1329], ["W", "2i", 0.2675, 0.5847, 0.6252], ["O", "2i", 0.092, 0.0092, 0.1839], ["O", "2i", 0.1468, 0.6303, 0.1976], ["O", "2i", 0.1579, 0.7791, 0.7025], ["O", "2i", 0.1526, 0.7371, 0.9573], ["O", "2i", 0.1608, 0.5024, 0.4474], ["O", "2i", 0.2284, 0.3946, 0.6966], ["O", "2i", 0.4669, 0.349, 0.3337], ["O", "2i", 0.4919, 0.8885, 0.2038], ["Br", "2i", 0.2364, 0.9894, 0.478], ["Br", "2i", 0.3142, 0.2786, 0.0177]], "relaxed_in": "r²SCAN", "starting_structure": "a calculated one from the Materials Project"}, "values": {"band_gap_eV": 3.75, "gap_type": "indirect", "valence_top_at": "zone-boundary point k = (0, 0.5, −0.5)", "conduction_bottom_at": "zone-boundary point k = (0.5, 0, −0.5)", "least_direct_gap_eV": 4.0, "least_direct_gap_at": "zone-boundary point k = (0, 0.5, −0.5)", "band_gap_with_spin_orbit_eV": 3.71, "least_direct_gap_with_spin_orbit_eV": 3.95}, "ground_state": {"method": "r²SCAN", "program": "dft", "energy_above_hull_meV_per_atom": 0, "band_gap_eV": 2.99, "band_gap_with_spin_orbit_eV": 2.95, "magnetic_order": "none"}, "run_times": {"this_property": ["HSE06 single point with band energies (28 atoms, 24 k-points, bands at 4 k-points): 37 s on 32 vCPUs (AMD EPYC).", "HSE06 single point with band energies (28 atoms, 12 k-points, bands at 2 k-points): 38 s on 16 vCPUs (AMD EPYC).", "HSE06+SOC single point with band energies (28 atoms, 12 k-points, bands at 2 k-points): 2.5 min on 32 vCPUs (AMD EPYC).", "Together these used 1.8 vCPU-hours."]}}